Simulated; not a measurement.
{"formula": "LaPd4Au", "space_group": "Cmmm", "property": "electric field gradients and quadrupole couplings", "method": {"name": "r²SCAN", "program": "our DFT code", "known_error": "These runs use's own PAW data, which differ from the ground state's."}, "notes": ["The gradients are for atoms at rest. Vzz is the tensor's principal value of largest size. A coupling is the size of eQVzz/h, for the isotope's tabulated quadrupole moment Q (Stone, IAEA, INDC(NDS)-0833, 2021). A site's number counts its element's sites in the structure's order.", "Spin–orbit coupling is left out, which can move the gradients at and beside Au. In our tests it moved some heavy elements' by next to nothing, and Bi's in Bi₂Se₃ by over half."], "caution": "Some of these results are doubtful; see the notes after them.", "structure": {"cell": {"a": 5.357, "b": 9.382, "c": 4.519}, "sites": [["La", "2a", 0, 0, 0], ["Pd", "4f", 0.25, 0.25, 0.5], ["Pd", "4i", 0, 0.3272, 0], ["Au", "2c", 0.5, 0, 0.5]], "relaxed_in": "r²SCAN", "starting_structure": "a guess, made by putting other elements into another crystal's structure, and relaxing or resizing it with learned potentials"}, "values": {"sites": {"La": {"Vzz_1e21_V_per_m2": 10.9, "asymmetry": 0.21, "isotope": "139La", "quadrupole_coupling_size_MHz": 54.3, "highest_NQR_line_MHz": 11.6}, "Pd1": {"Vzz_1e21_V_per_m2": -7.41, "asymmetry": 0.81, "isotope": "105Pd", "quadrupole_coupling_size_MHz": 118, "highest_NQR_line_MHz": 32.3}, "Pd2": {"Vzz_1e21_V_per_m2": -7.67, "asymmetry": 0.23, "isotope": "105Pd", "quadrupole_coupling_size_MHz": 122, "highest_NQR_line_MHz": 36.3}, "Au": {"Vzz_1e21_V_per_m2": -27.3, "asymmetry": 0.81, "Vzz_axis": "along b", "isotope": "197Au", "quadrupole_coupling_size_MHz": 362, "highest_NQR_line_MHz": 200}}}, "ground_state": {"method": "r²SCAN", "program": "our DFT code", "energy_above_hull_meV_per_atom": 0, "magnetic_order": "none"}, "notes_on_the_results": {"notes": ["By Löwdin's projections in our DFT code, Au's d orbitals hold 9.67 electrons, and dxy + dx²−y² − (dxz + dyz)/2 − dz² is +0.02, with z along the axis of Vzz. These counts move charge from anions to cations, so they compare only between sites with like neighbours, and to about 0.03 electron. A positive imbalance makes Vzz more positive, but uneven p orbitals, which aren't counted, often outweigh it.", "The gradient at Pd1 and Pd2 is what is left of large parts that cancel. In our repeats of gradients over 0.3 × 10²¹ V/m² that passed our other checks, our DFT code's and VASP's sizes differed by over a quarter at 3 of 36 sites of Pd.", "The gradient at Au is less sure than the known error says. Those of linear gold(I) were 11 to 38% too small, and those of square-planar gold(III) up to 1.9 mm/s off, most of all where the measured one is near zero.", "At La, Pd1 and Pd2, a coarser mesh of k-points may change the gradient by up to a quarter, or by 0.04 × 10²¹ V/m² where it is small.", "Where the asymmetry is near 1, Vzz's sign and axis say little.", "The remaining notes are on the crystal's structure and ground state.", "An estimate puts this formula's other structure higher. It rests on a stored DFT result in our DFT code's r²SCAN+rVV10, shifted by a fit to the scale of our DFT code's r²SCAN. Only the shift depends on a structure that a learned potential relaxed."]}, "run_times": {"this_property": ["Our DFT code, r²SCAN single point with electric field gradients (6 atoms, 3,510 k-points): 95 s on 4 vCPUs (Intel Xeon).", "Our DFT code, r²SCAN single point with electric field gradients on a coarser k-mesh as a check (6 atoms, 1,728 k-points): 63 s on 4 vCPUs (Intel Xeon).", "Our DFT code, r²SCAN single point (6 atoms, 768 k-points): 29 s on 4 vCPUs (AMD EPYC).", "Together these used 12 vCPU-minutes."]}}